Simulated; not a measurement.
{"formula": "C3H9Cl2N5", "space_group": "P-1", "property": "spin–orbit splittings at the band edges", "method": {"name": "r²SCAN with spin–orbit coupling", "program": "dft", "known_error": "In our tests on 11 semiconductors with no atom heavier than tellurium, r²SCAN's split-off energies were typically 5% under the measured ones (in Carrier and Wei, arXiv:cond-mat/0403409), while its gaps are usually too narrow, and its spin splittings have had only one test against measurement (Sakano et al., arXiv:1205.3005)."}, "notes": ["The bands, and so the gap, were made self-consistent with spin–orbit coupling, with no atom moved.", "The crystal has an inversion, which with time reversal keeps every level twofold, so no band's spins are split.", "Coordinates of k are in the reciprocal axes of the conventional cell.", "The remaining notes are on the crystal's structure and ground state.", "In a crystal of molecules, the gap in r²SCAN+rVV10 was typically 35 to 45% narrower than by G₀W₀ in our tests."], "structure": {"cell": {"a": 5.133, "b": 6.851, "c": 11.676, "alpha": 75.16, "beta": 81.67, "gamma": 88.23}, "sites": [["C", "2i", 0.045, 0.2813, 0.3688], ["C", "2i", 0.2257, 0.1868, 0.2985], ["C", "2i", 0.4104, 0.3344, 0.2385], ["H", "2i", -0.0072, 0.5893, 0.3547], ["H", "2i", 0.1344, 0.8401, 0.928], ["H", "2i", 0.2192, 0.0321, 0.2943], ["H", "2i", 0.2392, 0.9309, 0.5637], ["H", "2i", 0.2945, 0.7138, 0.5134], ["H", "2i", 0.2863, 0.5475, 0.892], ["H", "2i", 0.3181, 0.9813, 0.8041], ["H", "2i", 0.4658, 0.8622, 0.9273], ["H", "2i", 0.4775, 0.6118, 0.2737], ["N", "2i", 0.1271, 0.4736, 0.3552], ["N", "2i", 0.1748, 0.7941, 0.5606], ["N", "2i", 0.32, 0.8527, 0.8749], ["N", "2i", 0.3405, 0.5132, 0.2639], ["N", "2i", 0.3545, 0.6784, 0.8301], ["Cl", "2i", 0.2247, 0.2325, 0.9728], ["Cl", "2i", 0.3139, 0.2045, 0.6404]], "relaxed_in": "r²SCAN+rVV10", "starting_structure": "a measured one from the Crystallography Open Database"}, "values": {"r²SCAN_gap_without_the_coupling_eV": 4.17, "r²SCAN_gap_with_the_coupling_eV": 4.17, "valence_top_at": "zone-boundary point k = (0.5, 0, 0)", "conduction_bottom_at": "zone-boundary point k = (0.5, 0.5, 0.5)", "valence_spin_splitting_meV": 0, "valence_spin_splitting_coefficient_α_eV_Å": 0, "conduction_spin_splitting_meV": 0, "conduction_spin_splitting_coefficient_α_eV_Å": 0}, "ground_state": {"method": "r²SCAN+rVV10", "program": "dft", "energy_above_hull_meV_per_atom": 206, "magnetic_order": "none"}, "notes_on_the_results": {"notes": ["Without the coupling, neither edge is a threefold level that lies clear of the other bands, so no split-off energy is given."]}, "run_times": {"this_property": ["r²SCAN single point, 2 runs (38 atoms): 6 s (30 k-points) and 9 s (108 k-points) on 16 vCPUs (AMD EPYC).", "r²SCAN single point with band energies, 3 runs (38 atoms, 30 k-points): from 7 s (bands at 15 k-points) to 13 s (bands at 108 k-points) on 16 vCPUs (AMD EPYC), summing to 30 s.", "r²SCAN+SOC single point with band energies (38 atoms, 30 k-points, with a search for the band edges over many further k-points): 16 s on 16 vCPUs (AMD EPYC).", "Together these used 16 vCPU-minutes."]}}